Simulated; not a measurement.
{"formula": "MoMn2Co", "space_group": "Fm-3m", "property": "magnetocrystalline anisotropy and orbital moments", "method": {"name": "r²SCAN with spin–orbit coupling, by second variation with a local stand-in for r²SCAN's exchange–correlation kernel in the spins' response", "program": "dft", "known_error": "We haven't tested its orbital moments against measurements."}, "notes": ["Orbital moments are means over a site's atoms, within atomic spheres, in second variation, and positive where parallel to the atom's spin.", "The finest k-mesh has 729 points, with 41 empty bands and a smearing of 0.1 eV.", "The remaining notes are on the crystal's structure and ground state.", "r²SCAN puts the magnetic metals Cr, Fe and Co too low in energy beside many of their compounds, so one that has been made can seem unstable, most of all where that element is among its competing phases.", "r²SCAN can give a metal moments that are too large, or that the real one lacks, and can choose the wrong order."], "values": {"anisotropy_constant_MJ_per_m3": null, "spin_magnetisation_T": 1.2, "orbital_moments_μB": {"spins along a": {"Mo": -0.007, "Mn": 0.009, "Co": 0.05}}}, "structure": {"cell": {"a": 5.886}, "sites": [["Mo", "4a", 0, 0, 0], ["Mn", "8c", 0.25, 0.25, 0.25], ["Co", "4b", 0.5, 0.5, 0.5]], "relaxed_in": "r²SCAN", "starting_structure": "a calculated one from the Alexandria database"}, "ground_state": {"method": "r²SCAN", "program": "dft", "energy_above_hull_meV_per_atom": 181, "magnetic_order": "ferrimagnetic"}, "notes_on_the_results": {"notes": ["Spin–orbit coupling is added to the collinear state by second variation. In r²SCAN the spin moments within atomic spheres are Mo −1.17, Mn 2.73, Co 1.49 μB.", "The crystal and its order are cubic, so to second order in the coupling no direction is favoured. The fourth-order constant that is left isn't calculated. In a metal it is usually some hundredths of a MJ/m³, but can be much more where an atom has a large orbital moment."]}, "run_times": {"this_property": ["r²SCAN single point with force-theorem magnetic anisotropy (4 atoms, 9×9×9 k-mesh, spin-polarised): 20 s on 4 vCPUs (Intel Xeon)."]}}